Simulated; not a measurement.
{"material": "amorphous Hf₅₆Ta₄₄ oxide", "family": "amorphous high-κ oxides", "design": {"base": "Ta", "second": "Hf", "second_percent": 56, "third": null, "third_percent": 0, "fourth": null, "fourth_percent": 0, "nitrogen": 0}, "nominal_atomic_percent": {"Hf": 17.39, "O": 68.94, "Ta": 13.66}, "method": "One cell of this glass, which learned potentials quenched from the melt and DFT then relaxed. One cell's values scatter about the glass's. Springs kept the hot anions from pairing. So fast a quench leaves more disorder than a real glass has, and the composition may really crystallise or unmix. VASP then calculated the cells in r²SCAN+rVV10 at one k-point, without spin. A cell counts as relaxed if no force is over 0.15 eV/Å. A learned potential proposes how the ions follow a strain or a field, and directions in which it slides are pinned. That can leave one cell's modulus a fifth too high. The moduli are Voigt's averages, an upper bound. Neighbours are counted within 1.32 times the cation's usual distance to its three nearest anions, and their means are over the cations. The mean bond length averages each kind of bond's median. The formation energy is from the elements' crystals and molecules, whose runs had their own cutoff and k-meshes, with no correction. The electrons' responses are plain r²SCAN's. The spectrum is of independent electrons on a finer mesh, with the empty bands raised by HSE06's shift. Tauc's line is fitted where α is 30,000 to 200,000 per cm, and no gap is given where it ends well below the cells' lowest transitions. The index is at 633 nm, from ε∞ in a finite field, with that spectrum's dispersion.", "check_against_measurements": {"summary": "Against measurements on dense films and bulk glasses of oxides and oxynitrides, this method's mean error, and its root-mean-square error in a change, were: density 1% low and 5% (45 cases); Young's modulus 18% low and 21% (29 cases); index 1% high and 3% (34 cases); dielectric constant κ 3% low and 37% (76 cases); Tauc gap 13% low and 23% (31 cases, and 1 with no value). Over amorphous materials of all sorts, they were 1% high and 2% for 50 bond lengths, and 1% high and 13% for 53 coordination numbers. No formation energy or thermal conductivity was compared.", "properties": {"density": {"bar": "met", "least_change_taken_as_resolved": "12%"}, "Young's modulus": {"bar": "missed, with an error in a change of 21% (23% among films), against a bar of 11% and 64% for predicting no change", "least_change_taken_as_resolved": "26%"}, "refractive index": {"bar": "missed, with an error in a change of 4.1% among films, against a bar of 3.5% and 19% for predicting no change", "least_change_taken_as_resolved": "7%"}, "dielectric constant κ": {"bar": "missed, with an error in a change of 37% (45% among films), against a bar of 15% and 90% for predicting no change", "least_change_taken_as_resolved": "57%"}, "Tauc gap": {"bar": "missed, with an error in a change of 23%, against a bar of 9% and 39% for predicting no change", "least_change_taken_as_resolved": "26%"}, "mean bond length": {"bar": "missed, with an error in a change of 2.7% among films, against a bar of 2% and 22% for predicting no change", "least_change_taken_as_resolved": "4%"}, "mean coordination number": {"bar": "missed, with an error in a change of 13% (15% among films), against a bar of 10% and 69% for predicting no change", "least_change_taken_as_resolved": "17%"}}}, "atoms_in_the_cell": {"Hf": 18, "O": 71, "Ta": 14}, "density_g_per_cm3": 8.55, "youngs_modulus_gpa": 127.982, "mean_coordination": 6.0, "mean_bond_length_angstrom": 2.04, "formation_energy_ev_per_atom": -3.383, "static_dielectric_constant": 17.6, "refractive_index": 2.093, "tauc_gap_ev": 5.016, "bulk_modulus_gpa": 97.511, "shear_modulus_gpa": 49.944, "electronic_dielectric_constant": 4.23, "hse06_gap_between_levels_at_gamma_ev": 4.975, "failures": [], "structure_from_the_learned_potential": {"cubic_cell_side_angstrom": 11.063, "positions_angstrom": {"Hf": [[0.64, 8.925, 5.099], [8.125, 8.484, 0.041], [9.727, 3.221, 3.827], [5.686, 8.756, 2.212], [0.597, 0.327, 2.759], [6.822, 5.111, 2.957], [4.618, 1.709, 9.964], [3.186, 8.243, 7.632], [5.66, 9.468, 9.273], [7.467, 2.621, 1.099], [7.529, 4.668, 6.3], [6.707, 8.547, 6.139], [9.81, 6.389, 5.293], [0.121, 9.215, 8.994], [5.84, 6.125, 0.007], [8.474, 0.828, 9.931], [9.679, 0.184, 6.387], [0.208, 3.138, 6.671]], "O": [[10.068, 10.026, 2.149], [6.588, 1.979, 10.401], [5.013, 10.421, 3.203], [2.025, 1.101, 3.914], [5.435, 0.317, 8.541], [1.782, 11.046, 1.133], [6.092, 6.791, 2.106], [8.291, 9.847, 5.775], [8.033, 0.783, 7.692], [7.442, 10.163, 10.105], [10.495, 10.645, 4.567], [7.006, 2.782, 6.083], [3.89, 3.226, 0.031], [5.303, 5.36, 9.297], [7.564, 9.448, 1.814], [2.7, 4.89, 9.059], [7.986, 5.623, 4.456], [5.01, 2.776, 8.077], [3.723, 8.865, 1.417], [1.682, 10.507, 9.381], [5.264, 7.435, 5.157], [1.026, 5.026, 6.889], [8.68, 1.136, 0.759], [5.043, 9.017, 7.323], [5.962, 0.182, 5.787], [0.964, 8.729, 0.054], [3.803, 6.079, 0.419], [7.869, 3.295, 3.12], [5.976, 8.298, 0.047], [7.779, 0.423, 3.769], [10.806, 9.636, 7.036], [10.665, 2.011, 2.686], [9.544, 7.637, 1.231], [3.541, 6.403, 7.062], [2.941, 6.167, 4.019], [5.299, 4.698, 4.026], [0.392, 3.474, 8.667], [5.674, 5.257, 6.693], [4.55, 1.999, 4.576], [0.914, 4.995, 10.706], [2.662, 1.783, 9.258], [3.549, 4.112, 6.032], [7.895, 5.047, 8.18], [3.721, 8.77, 9.571], [10.286, 10.963, 9.679], [9.518, 8.278, 9.573], [1.408, 7.514, 8.634], [9.708, 8.178, 4.238], [0.698, 6.889, 4.923], [8.033, 6.964, 6.446], [0.943, 6.752, 2.108], [4.354, 10.967, 10.838], [9.048, 2.757, 9.519], [7.122, 8.218, 8.324], [1.177, 9.243, 3.195], [2.107, 4.364, 2.058], [9.202, 3.948, 0.939], [10.947, 1.274, 7.662], [10.407, 5.147, 3.579], [2.278, 9.117, 6.166], [9.976, 1.992, 5.442], [10.04, 5.53, 9.46], [1.211, 3.704, 4.569], [7.714, 6.618, 10.349], [1.999, 2.032, 6.522], [0.336, 2.244, 10.89], [6.507, 4.51, 0.997], [5.946, 1.763, 2.124], [6.974, 8.735, 4.015], [9.622, 4.369, 5.967], [10.268, 6.765, 7.389]], "Ta": [[2.848, 9.838, 0.134], [8.573, 6.771, 8.458], [10.228, 3.797, 10.494], [0.89, 1.307, 9.34], [4.27, 4.598, 7.952], [2.708, 4.634, 0.258], [4.33, 5.838, 5.216], [0.773, 5.64, 8.588], [2.739, 2.501, 4.951], [0.104, 8.393, 1.685], [6.317, 1.36, 7.122], [1.278, 5.459, 3.424], [8.596, 9.75, 3.622], [5.852, 0.867, 3.739]]}}, "structure_relaxed_by_dft": {"cubic_cell_side_angstrom": 11.015, "positions_angstrom": {"Hf": [[0.666, 8.902, 5.078], [8.096, 8.47, 0.026], [9.669, 3.215, 3.809], [5.668, 8.724, 2.206], [0.671, 0.357, 2.732], [6.762, 5.07, 2.945], [4.573, 1.706, 9.884], [3.146, 8.21, 7.605], [5.603, 9.442, 9.248], [7.381, 2.581, 1.124], [7.503, 4.606, 6.269], [6.659, 8.615, 6.088], [9.746, 6.38, 5.262], [0.12, 9.201, 8.958], [5.816, 6.108, 0.015], [8.388, 0.861, 9.839], [9.634, 0.193, 6.347], [0.205, 3.128, 6.628]], "O": [[10.06, 10.025, 2.107], [6.532, 1.968, 10.358], [5.0, 10.368, 3.223], [2.19, 1.179, 3.767], [5.366, 0.322, 8.444], [1.785, 0.034, 1.065], [6.074, 6.761, 2.099], [8.369, 9.751, 5.696], [7.923, 0.765, 7.608], [7.391, 10.136, 10.038], [10.523, 10.634, 4.537], [7.019, 2.706, 6.014], [3.878, 3.207, 0.04], [5.283, 5.38, 9.242], [7.54, 9.449, 1.79], [2.677, 4.896, 9.05], [7.932, 5.576, 4.436], [4.966, 2.777, 8.019], [3.703, 8.835, 1.433], [1.68, 10.475, 9.324], [5.255, 7.426, 5.123], [1.026, 4.996, 6.871], [8.6, 1.118, 0.735], [4.988, 8.956, 7.324], [6.069, 10.863, 5.777], [0.972, 8.689, 0.056], [3.781, 6.059, 0.426], [7.806, 3.251, 3.119], [5.945, 8.28, 0.058], [7.763, 0.436, 3.754], [10.791, 9.608, 6.997], [10.649, 2.012, 2.691], [9.492, 7.617, 1.229], [3.53, 6.373, 7.023], [2.927, 6.192, 4.007], [5.217, 4.623, 3.982], [0.382, 3.45, 8.647], [5.644, 5.193, 6.633], [4.671, 1.789, 5.041], [0.879, 5.001, 10.684], [2.629, 1.799, 9.202], [3.503, 4.097, 5.996], [7.847, 5.027, 8.134], [3.674, 8.698, 9.553], [10.228, 10.941, 9.653], [9.474, 8.257, 9.515], [1.379, 7.498, 8.59], [9.733, 8.144, 4.119], [0.695, 6.855, 4.928], [7.99, 6.963, 6.391], [0.942, 6.709, 2.115], [4.365, 10.893, 10.74], [8.996, 2.778, 9.459], [7.089, 8.222, 8.268], [1.219, 9.235, 3.169], [2.118, 4.333, 2.082], [9.115, 3.917, 0.967], [10.854, 1.289, 7.642], [10.353, 5.132, 3.566], [2.314, 9.102, 6.104], [9.921, 1.985, 5.412], [9.97, 5.524, 9.418], [1.225, 3.67, 4.596], [7.669, 6.607, 10.295], [1.955, 1.918, 6.473], [0.344, 2.277, 10.891], [6.458, 4.475, 0.984], [5.819, 1.813, 2.225], [6.986, 8.68, 3.973], [9.59, 4.35, 5.932], [10.216, 6.738, 7.343]], "Ta": [[2.833, 9.777, 0.116], [8.511, 6.77, 8.394], [10.159, 3.807, 10.476], [0.846, 1.333, 9.325], [4.244, 4.595, 7.925], [2.685, 4.612, 0.267], [4.32, 5.832, 5.184], [0.751, 5.624, 8.569], [2.805, 2.467, 5.001], [0.113, 8.35, 1.7], [6.182, 1.278, 6.957], [1.275, 5.416, 3.45], [8.607, 9.702, 3.564], [5.864, 0.835, 3.792]]}}, "run_times": ["melt and quench on the learned potential PET-MAD-S 1.6, 5 runs (100 to 103 atoms): 4,018 to 9,391 s each on 4 vCPUs (AMD EPYC, Intel Xeon).", "r²SCAN+rVV10 relaxation in VASP, 6 runs (100 to 103 atoms): 457 to 1,169 s each on 16 vCPUs (AMD EPYC, Intel Xeon).", "r²SCAN response to a field in VASP, 4 runs (100 to 103 atoms): 1,291 to 4,240 s each on 16 vCPUs (AMD EPYC, Intel Xeon).", "r²SCAN+rVV10 force constants in VASP, 4 runs (100 to 103 atoms): 570 to 1,103 s each on 16 vCPUs (AMD EPYC, Intel Xeon).", "r²SCAN+rVV10 elastic constants in VASP, 6 runs (100 to 103 atoms): 937 to 2,119 s each on 16 vCPUs (AMD EPYC, Intel Xeon).", "HSE06 levels in VASP, 4 runs (100 to 103 atoms): 231 to 431 s each on 16 vCPUs (AMD EPYC, Intel Xeon).", "r²SCAN optical spectrum in VASP, 4 runs (100 to 103 atoms): 544 to 1,282 s each on 16 vCPUs (AMD EPYC, Intel Xeon).", "melt and quench on the learned potential PET-MAD-S 1.6 (with VASP's single points, to correct its pressure) (103 atoms): 4,608 s on 4 vCPUs (Intel Xeon)."]}